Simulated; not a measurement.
{"formula": "GaSeS", "space_group": "P1", "property": "piezoelectric response", "method": {"name": "r²SCAN+rVV10, from the Berry phases and stresses of strained cells, the Born charges and the vibrations at Γ, at 0 K, with the response to a field in r²SCAN", "program": "dft", "known_error": "In our tests of r²SCAN on three crystals like wurtzite, d₃₃ was 2 to 20% from the measured one, and a soft crystal's coefficients, or those whose electrons' and atoms' parts largely cancel, can be much further off."}, "notes": ["The coefficients are the independent ones of one domain, in Voigt's notation, with x along a and y in the plane of a and b. e is for a held strain, and d for a free crystal. Both change sign in the inverted crystal.", "The remaining notes are on the crystal's structure and ground state.", "The gap in r²SCAN+rVV10 is typically 20 to 30% too narrow, by our tests."], "values": {"largest_longitudinal_e_C_per_m2": 1.03, "largest_longitudinal_d_pC_per_N": 22.3, "largest_shear_d_pC_per_N": 26.8, "size_of_hydrostatic_d_pC_per_N": 18.4, "largest_longitudinal_g_mV_m_per_N": 195, "largest_thickness_coupling_k2_percent": 13.9, "largest_shear_thickness_coupling_k2_percent": 8.2, "largest_clamped_film_e31f_C_per_m2": 0.51, "largest_harvesting_figure_GPa": 3.1, "e_C_per_m2": {"e11": 0.12, "e12": -0.07, "e13": 0.07, "e14": -0.06, "e15": 0.08, "e16": -0.19, "e21": -0.31, "e22": -0.74, "e23": -0.15, "e24": 0.27, "e25": 0.15, "e26": -0.17, "e31": 0.11, "e32": 0.37, "e33": 0.23, "e34": -0.14, "e35": -0.04, "e36": 0.09}, "d_pC_per_N": {"d11": 0.3, "d12": -4.3, "d13": 1.5, "d14": -6.6, "d15": -3.6, "d16": -18.1, "d21": -2.5, "d22": -15.0, "d23": 2.8, "d24": 3.5, "d25": 1.7, "d26": -15.7, "d31": 0.5, "d32": 6.8, "d33": 3.5, "d34": -1.3, "d35": 6.8, "d36": 12.1}}, "structure": {"cell": {"a": 3.754, "b": 5.849, "c": 6.846, "alpha": 70.49, "beta": 85.71, "gamma": 80.56}, "sites": [["Ga", "1a", 0, 0, 0], ["Ga", "1a", 0.3156, 0.5752, 0.7415], ["Se", "1a", 0.8247, 0.6757, 0.4974], ["Se", "1a", 0.9075, 0.091, 0.3173], ["S", "1a", 0.1682, 0.5984, 0.0521], ["S", "1a", 0.4832, 0.1596, 0.789]], "relaxed_in": "r²SCAN+rVV10", "starting_structure": "a calculated one from the Alexandria database"}, "ground_state": {"method": "r²SCAN+rVV10", "program": "dft", "energy_above_hull_meV_per_atom": 92, "magnetic_order": "none"}, "notes_on_the_results": {"notes": ["Elastic constants, with the atoms free and no field: C₁₁ = 98.6, C₁₂ = 7.5, C₁₃ = 18.9, C₂₂ = 56.7, C₂₃ = 17.7, C₃₃ = 64.2, C₄₄ = 28.1, C₅₅ = 19.3 and C₆₆ = 15.2 GPa, among others.", "The longitudinal e is largest in size along (x, y, z) = (−0.25, −0.88, 0.40), at +1.03 C/m². Of that, −0.18 comes from the electrons with the atoms held, and +1.21 from the atoms' shifts.", "A plate's most nearly longitudinal thickness vibration has a coupling k² of up to 13.9%, with the plate's normal along (x, y, z) = (0.26, 0.95, −0.15). Along it, the static permittivity with the cell held is 10.7, and the stiffness against stretching is 55 GPa. A shear thickness vibration's k² is up to 8.2%, with the normal along (x, y, z) = (0.34, 0.84, 0.42). Its motion is along (x, y, z) = (−0.41, −0.55, 0.73), with an e of 0.41 C/m² in size and a stiffness at zero field of 24.9 GPa. The static permittivity along that normal is 8.6.", "In a film that its substrate holds in the plane, the transverse coefficient e₃₁,f, which is the charge on its faces for a stretch in the plane, is up to 0.51 C/m² in size, with the film's normal along (x, y, z) = (−0.36, 0.93, 0.08). With that normal, e₃₁,f is −0.51 C/m² for a stretch along (x, y, z) = (0.83, 0.37, −0.42), against 0.00 for one across that. Of the −0.51, −0.09 comes from the electrons with the atoms held, and −0.42 from the atoms' shifts, to which the vibration at 263 cm⁻¹ (50% Se, 36% S and 14% Ga, by kinetic energy) gives −0.22. The harvesting figure e₃₁,f²/ε is up to 3.1 GPa, with the normal along (x, y, z) = (−0.29, 0.92, 0.25), where e₃₁,f is 0.50 C/m² in size and the film's relative permittivity is 9.1.", "In size, the largest longitudinal d is 22.3 pC/N, along (x, y, z) = (0.48, 0.87, −0.13). The largest voltage coefficient g of a plate with electrodes on its faces, which is d over the free crystal's permittivity, both along its normal, is 195 mV m/N, along (x, y, z) = (0.43, 0.90, 0.00). The largest shear coefficient of any cut is 26.8 pC/N in size, with the field along (x, y, z) = (−0.80, −0.43, 0.43), and the shear in a plane that contains the field. The hydrostatic coefficient, which is the polarisation that an equal pressure on all sides gives, is 18.4 pC/N in size."]}, "run_times": {"this_property": ["r²SCAN+rVV10 finite-difference Γ-point phonons with their ground state (6 atoms, 160 k-points): 1.8 min on 16 vCPUs (Intel Xeon).", "r²SCAN DFPT permittivity and Born charges with their ground state (6 atoms, 160 k-points, further k-points of its own for the field's response): 51 s on 16 vCPUs (Intel Xeon).", "r²SCAN+rVV10 single point with Berry-phase polarisation, 13 runs (6 atoms, 270 k-points): 7 to 34 s each on 16 vCPUs, summing to 3.3 min.", "Together these used 95 vCPU-minutes."]}}